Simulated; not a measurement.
{"formula": "SiC", "space_group": "F-43m", "property": "point defect", "of": {"defect": "Gd on C's site"}, "method": {"name": "r²SCAN supercell at one k-point, searched from several starting structures in PBEsol, corrected for its size, and set against HSE06's band edges, with the energies of the states that are stable or nearly so from a larger supercell of 144 atoms, with the 4f electrons of Gd held in the core, as many as Gd³⁺ has", "program": "VASP 6.6.1, with our DFT code for the band edges and the permittivity, and pydefect 0.10.1 for the correction", "known_error": "This sort of defect wasn't checked systematically, but donors' levels deeper than 0.1 eV were 0.4 eV from measured ones on average, and anion vacancies' 0.6 eV; any level at which the 4f shell of Gd gains or loses an electron is missing, and so is any charge that needs one; formation energies were 0.5 eV off for Schottky and Frenkel pairs, nearly all in halides, and a like calculation of neutral oxygen vacancies was 0.8 eV off; those tests had no larger supercell."}, "notes": ["The remaining notes are on the crystal's structure and ground state.", "The gap in r²SCAN is typically 20 to 30% too narrow, by our tests."], "caution": "Some of these results are doubtful; see the notes after them.", "structure": {"cell": {"a": 4.356}, "sites": [["Si", "4a", 0, 0, 0], ["C", "4c", 0.25, 0.25, 0.25]], "relaxed_in": "r²SCAN", "starting_structure": "a measured one from the Crystallography Open Database"}, "values": {"host_band_gap_eV": 2.23, "stable_charges": [3, 2, 1, 0], "further_charges_may_be_stable": true, "transition_levels": [{"charges": "+3/+2", "above_valence_band_eV": 1.12, "below_conduction_band_eV": 1.11}, {"charges": "+2/+1", "above_valence_band_eV": 1.74, "below_conduction_band_eV": 0.49}, {"charges": "+1/0", "above_valence_band_eV": 1.91, "below_conduction_band_eV": 0.32}], "formation_energy_with_fermi_level_at_valence_band_top_eV": {"+3": 6.87, "+2": 7.99, "+1": 9.73, "0": 11.63, "-1": 14.46}, "formation_energy_with_fermi_level_in_mid_gap_eV": null, "growth_for_these_energies": {"favours_the_defect": "most", "chemical_potentials_from_elements_at_0_K_eV": {"Gd": -1.1, "C": 0.0}, "in_equilibrium_with": ["solid GdSi (structure by analogy)"]}, "unpaired_electrons_outside_4f_shells": {"+3": 0, "+2": 1, "+1": 0, "0": 1}}, "ground_state": {"method": "r²SCAN", "program": "our DFT code", "energy_above_hull_meV_per_atom": 0, "magnetic_order": "none"}, "notes_on_the_results": {"notes": ["Charges from +3 to −1 were calculated, in a supercell of 72 atoms whose images lie 9.7 Å apart. There, at one mean-value k-point, away from Γ, VASP relaxed 17 defect structures with PBEsol, and then, with r²SCAN, the best at each charge that the defect held. A relaxation stops, often at its first step in the second functional, once it is predicted to gain under 4 meV more in the first or 8 meV in the second, and that gain is counted. One that runs out of steps may have up to 50 meV left. The size correction (after Kumagai and Oba) uses a static permittivity of 9.8.", "Aligned by the mean electrostatic potential, HSE06's valence-band top lies 0.50 eV below r²SCAN's, and its conduction-band bottom 0.01 eV above r²SCAN's, whose gap is 1.72 eV with the supercell's settings. Unless it is said below, a deep level stays put while those edges move, so its depth changes by that edge's shift.", "With r²SCAN, VASP also relaxed the states that are stable or nearly so in a larger supercell, of 144 atoms whose images lie 12.7 Å apart, and corrected them likewise. That changed their energies by +0.50 eV at +3, +0.52 eV at +2, +0.49 eV at +1 and +0.11 eV at 0. The results include those changes, while the structures and any other state's energy are the first cell's. Counting from the valence-band top, the first cell alone gave (+3/+2) at 1.09 eV; (+2/+1) at 1.77 eV; (+1/0) not settled. A still larger cell might move (+1/0) and the formation energy by up to as much again, either way.", "At a charge of 0 the electron has a wide orbital made of the band's own states, so that electron's energy is counted from the conduction-band bottom, and moves with it from r²SCAN to HSE06.", "At a charge of 0, with one unpaired electron and 58% of the atoms' spin on two Si and one Gd, it has 5 C at 2.46 to 2.83 Å and 5 Si at 2.50 to 2.80 Å, where C had 4 Si at 1.89 Å, and lies 0.9 Å off the site, and 2 Si atoms have moved 1.0 Å away from the defect's site. At a charge of +1, it has 5 C at 2.47 to 2.86 Å and 5 Si at 2.50 to 2.80 Å, where C had 4 Si at 1.89 Å, and lies 0.9 Å off the site, and 2 Si atoms have moved 1.0 Å away from the defect's site. At a charge of +2, with one unpaired electron and 42% of the atoms' spin on one Gd, it has 6 Si at 2.48 to 2.90 Å and 4 C at 2.52 to 2.59 Å, where C had 4 Si at 1.89 Å, and lies 0.9 Å off the site, and 2 Si atoms have moved 1.0 Å away from the defect's site. At a charge of +3, it has 6 Si at 2.48 to 2.85 Å and 4 C at 2.53 Å, where C had 4 Si at 1.89 Å, and lies 1.0 Å off the site, and 2 Si atoms have moved 1.0 Å away from the defect's site.", "At a charge of −1 it or the atoms near it can rearrange, but the best such structure that was found misses being stable by 0.60 eV where it comes nearest: it has 3 C at 2.45 to 2.50 Å and 7 Si at 2.48 to 2.92 Å, where C had 4 Si at 1.89 Å, and lies 0.9 Å off the site, and 3 Si atoms have moved 0.6 to 0.8 Å away from the defect's site.", "The 4f electrons of Gd are held in the core, so any band edge, level or trapping that they would bring is left out. Not every starting structure settled in the search for a distortion that traps an electron at a charge of +1, so a lower state at a charge of 0 may have been missed.", "These numbers aren't settled, and are only for information. In mid-gap the formation energy came out at 10.21 eV.", "The supercell's shape and volume were held, and the strain around this Gd reaches its images, so the formation energies may be too high or too low.", "The size correction reaches 2.1 eV in the first supercell, so the energy at a charge of +3 is less sure. The charge +1 is stable by only 0.08 eV, which is within this method's error, so it may not be stable at all. No charge more positive than +3 was calculated, though it may reach one, so a level may be missing, and the formation energy too high. Only the nearest neighbours are listed, so longer bonds may be left out.", "The functionals r²SCAN, HSE06 and DD-RSH-CAM agree that this defect can turn positive (a donor level), and that it is stable at a charge of +3, +2, +1 and 0. A level counts here however deep it is, and needn't dope the crystal. Further charges may be stable in each. Of the levels that can be compared, (+2/+1) differs most: r²SCAN, HSE06 and DD-RSH-CAM put it 78%, 72% and 70% of the way up their gaps, and differ by 8% of the gap. Levels that aren't settled in HSE06 or DD-RSH-CAM are left out of this comparison, and the functionals may differ more on those. These results aren't independent: each hybrid starts from r²SCAN's structures and spins and tries no other charge, and r²SCAN takes HSE06's band edges.", "Across a series of dopants on C's site in this crystal, r²SCAN, HSE06 and DD-RSH-CAM only partly agree on the trend of the levels that all three give as values. Among 7 dopants, 14 pairs of those levels have the same charges and lie at least 5% of the gap apart in some functional, and all three put 10 of these pairs in the same order. That leaves out any level that one of them doesn't settle, on which they may agree less. On whether a dopant can turn positive, negative, both or neither anywhere in the gap, they agree for 7 of the 7 whose stable charges all three give."]}, "run_times": {"this_property": ["Our DFT code, r²SCAN single point (2 atoms, 432 k-points): 3 s on 4 vCPUs (AMD EPYC).", "Our DFT code, HSE06 single point with band energies (2 atoms, 432 k-points, bands at 1 k-point): 4 s on 16 vCPUs (AMD EPYC).", "Our DFT code, r²SCAN single point with band energies (2 atoms, 10×10×10 k-mesh, bands at 4 k-points): 3 s on 4 vCPUs (AMD EPYC).", "Our DFT code, r²SCAN DFPT Γ-point phonons, permittivity and Born charges with their ground state (2 atoms, 432 k-points, further k-points of its own for the field's response): 5 s on 4 vCPUs (AMD EPYC).", "pydefect, finite-size charge corrections, 23 runs: 2 to 3 s each on 4 vCPUs (AMD EPYC), summing to 56 s.", "Its runs, timed or not, include those on the perfect crystal, and any on an element, but not those behind its hull of competing phases."]}}